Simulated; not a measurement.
{"formula": "FeCo3", "space_group": "Immm", "property": "magnetic moments under pressure", "method": {"name": "r²SCAN, from cells of slightly less and more volume with the shape and atoms relaxed, at 0 K", "program": "dft", "known_error": "In our tests of r²SCAN on three strongly magnetic metals, the net moment's fall with pressure was within 12% of the measured one in two of them, but three times too small in YFe₂, and in 29 crystals whose d ln m/d ln V was 1 or more, another meta-GGA found no magnetic order in half, and typically differed by a factor of two in the rest."}, "notes": ["The remaining notes are on the crystal's structure and ground state.", "r²SCAN puts the magnetic metals Cr, Fe and Co too low in energy beside many of their compounds, so one that has been made can seem unstable, most of all where that element is among its competing phases.", "r²SCAN can give a metal moments that are too large, or that the real one lacks, and can choose the wrong order."], "structure": {"cell": {"a": 2.818, "b": 3.986, "c": 15.923}, "sites": [["Fe", "4i", 0, 0, 0.1258], ["Co", "2b", 0, 0.5, 0.5], ["Co", "2d", 0.5, 0, 0.5], ["Co", "4i", 0, 0, 0.376], ["Co", "4j", 0.5, 0, 0.2492]], "relaxed_in": "r²SCAN", "starting_structure": "a calculated one from the Alexandria database"}, "values": {"log_moment_slope_with_log_volume": 0.39, "hydrostatic_bulk_modulus_GPa": 204}, "ground_state": {"method": "r²SCAN", "program": "dft", "energy_above_hull_meV_per_atom": 9, "magnetic_order": "ferromagnetic"}, "notes_on_the_results": {"notes": ["With 2% less and more volume (steps of 0.02 in ln V), and the shape and atoms relaxed, in the same magnetic order, the pressure changes by +4.27 and −3.87 GPa, which is a bulk modulus of 204 GPa. Each 1% of volume changes a by 0.31%, b by 0.34% and c by 0.35%.", "The integral of the spin density's size, which is 2.41 μB per atom, changes by −0.78% when squeezed and by +0.79% when stretched, so d ln m/d ln V is 0.39. The net moment changes by −0.052 and +0.054 μB per formula unit."]}, "run_times": {"this_property": ["r²SCAN relaxation in a fixed cell, 8 runs (8 atoms, 1,200 k-points, spin-polarised): from 14 s (1 step) to 32 s (3 steps) on 16 vCPUs, summing to 2.6 min."]}}